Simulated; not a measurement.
{"formula": "Co2Al9", "space_group": "P2_1/c", "property": "dilute substitutional solute", "of": {"solute": "Au"}, "method": {"name": "r²SCAN supercell, relaxed in a fixed cell and corrected for its strain", "program": "dft", "known_error": "In pure non-magnetic metals, plain r²SCAN missed 22 measured heats of solution by 0.13 eV on average and up to 0.5, 32 changes of volume by 0.6 Å³ and up to 3.8, with transition metals' the worst, and 18 bindings with a vacancy by 0.07 eV and up to 0.2, and all three heats at saturation were 0.3 to 0.7 eV too high; no compound was checked."}, "notes": ["One atom of Au took the place of one of Co or Al in a supercell of 88 atoms that repeats every 11.8 Å, and the atoms were relaxed in the fixed cell. Each of six unlike sites was calculated.", "An element's sites are numbered in the order in which the structure lists them."], "values": {"replaces": "Co", "heat_of_solution_from_its_element_eV": -0.72, "chemical_potential_of_the_replaced_atom_for_that_heat_from_its_element_eV": -1.56, "heat_of_solution_at_saturation_eV": 0.73, "change_of_volume_Å3_per_solute_atom": 11.0}, "structure": {"cell": {"a": 6.144, "b": 6.234, "c": 8.473, "beta": 95.11}, "sites": [["Co", "4e", 0.2636, 0.1179, 0.8335], ["Al", "2a", 0, 0, 0], ["Al", "4e", 0.0874, 0.71, 0.2296], ["Al", "4e", 0.216, 0.1141, 0.5435], ["Al", "4e", 0.3905, 0.6915, 0.4972], ["Al", "4e", 0.4068, 0.0362, 0.267]], "relaxed_in": "r²SCAN", "starting_structure": "a calculated one from the Materials Project"}, "ground_state": {"method": "r²SCAN", "program": "dft", "energy_above_hull_meV_per_atom": 0, "magnetic_order": "none"}, "notes_on_the_results": {"notes": ["Its heat of solution on Co is −0.72 eV, counted from fcc Au (space group Fm-3m), so dissolving it gives off heat. That is for the growth of the host that favours the solute most, with a chemical potential, counted from the element at 0 K, of −1.56 eV for Co, in equilibrium with elemental Al. The heat would be −0.19 eV on Al3, −0.03 eV on Al4, 0.17 eV on Al1, 0.25 eV on Al2 and 0.36 eV on Al5, in the growth that favours each. So those differences needn't be site preferences. The Au prefers the site of Co to that of Al3 by 0.59 eV where the host is grown poorest in Co, and the site of Co to that of Al3 by 0.25 eV where it is poorest in Al. At saturation the heat on Co is 0.73 eV, with chemical potentials, counted from the elements at 0 K, of −1.45 eV for Au and −1.56 eV for Co, in equilibrium with elemental Al and solid AuAl₂ from the Materials Project. The higher the heat at saturation, the less dissolves.", "With the Au on Co, relaxing moves the nearest atoms: 9 Al by 0.08 to 0.23 Å outwards. The Au ends 0.13 Å off the site, and as nearest neighbours has 9 Al at 2.54 to 2.66 Å. By the cell's stress and the host's bulk modulus, each atom of Au would swell the crystal by 11.0 Å³, or 75% of a mean atom's volume. For the fixed cell's strain, 0.02 eV has been taken off its energy there. For a large misfit, larger cells changed the heats by up to 0.2 eV in our three tests, and may change them by more. This state has no moments, and no run started with one on the solute.", "On Al3 the Au would change the volume by +1.5 Å³, and has 9 Al at 2.62 to 3.13 Å and 2 Co at 2.68 Å. On Al4 it would change the volume by +2.3 Å³, and has 10 Al at 2.63 to 2.93 Å and 2 Co at 2.70 to 2.75 Å. On Al1 it would change the volume by +3.4 Å³, and has 2 Co at 2.54 Å and 8 Al at 2.66 to 2.72 Å. On Al2 it would change the volume by +3.1 Å³, and has 7 Al at 2.59 to 2.86 Å and 2 Co at 2.60 to 2.64 Å.", "No site between the atoms was calculated. Each cell was relaxed again after the Au had been pushed 0.3 Å off its place, so that no symmetry could hold it. That gained no more than 0.02 eV. A lower form may still have been missed. Zero-point motion and the entropy of vibrations are left out."]}, "run_times": {"this_property": ["Choice of a supercell: 2 s on 16 vCPUs (AMD EPYC).", "r²SCAN single point, 15 runs: from 18 s (22 atoms, 500 k-points) to 4.1 min (88 atoms, 5×5×5 k-mesh) on 16 vCPUs (AMD EPYC), summing to 30 min.", "r²SCAN relaxation in a fixed cell, 18 runs (88 atoms, 16 k-points): from 32 s (4 steps) to 80 s (6 steps) on 16 vCPUs (AMD EPYC), summing to 17 min.", "Together these used 13 vCPU-hours.", "Its runs, timed or not, include those on the perfect crystal, but not any shared ones behind its elements' energies and its competing phases."]}}